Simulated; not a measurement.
{"formula": "FrPtTl", "space_group": "C2/m", "property": "band gap", "method": {"name": "HSE06, without phonons or spin–orbit coupling", "program": "dft", "known_error": "In our tests HSE06 closed several narrow gaps, of up to 0.3 eV, and an optical one of 0.75 eV. A zero can also be false where the real crystal has a lower symmetry."}, "notes": ["The remaining notes are on the crystal's structure and ground state.", "Nearly all the compounds of Fr from which the hull is built are copies of like elements' compounds, so a missing competing phase is likelier than usual."], "structure": {"cell": {"a": 12.913, "b": 4.511, "c": 8.835, "beta": 126.27}, "sites": [["Fr", "4i", 0.0755, 0, 0.3428], ["Pt", "4i", 0.3846, 0, 0.958], ["Tl", "4i", 0.2756, 0, 0.1625]], "relaxed_in": "r²SCAN", "starting_structure": "a guess, made by putting other elements into another crystal's structure, with its cell estimated from like compounds, by learned potentials and a fit to DFT's volumes"}, "values": {"band_gap_eV": 0.0, "band_gap_with_spin_orbit_eV": null}, "ground_state": {"method": "r²SCAN", "program": "dft", "energy_above_hull_meV_per_atom": 30, "band_gap_eV": 0.0, "band_gap_with_spin_orbit_eV": 0.0, "magnetic_order": "none"}, "notes_on_the_results": {"notes": ["HSE06 with spin–orbit coupling wasn't run, since so plain a metal would have no gap with it either."]}, "run_times": {"this_property": ["HSE06 single point with band energies (6 atoms, 81 k-points, bands at 8 k-points): 31 s on 16 vCPUs (Intel Xeon)."]}}